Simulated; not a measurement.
{"property": "XPS core-level shifts at a defect", "host": "crystalline InGaZnO₄, with Ga and Zn ordered in rows", "formula": "InGaZnO4", "space_group": "P2/m", "defect": "Hf on a site of In next to Li on a site of Zn", "symbol": "Hf_In–Li_Zn(0)", "charge": 0, "series": ["Core-level shifts of Li in crystalline InGaZnO₄, with Ga and Zn ordered in rows", "Core-level shifts of Hf in crystalline InGaZnO₄, with Ga and Zn ordered in rows", "Core-level shifts of the host's atoms around a guest on a site of In next to Li on a site of Zn in crystalline InGaZnO₄, with Ga and Zn ordered in rows"], "method": "Every value is calculated by DFT, and not measured, in the plane-wave PAW program VASP 6.6.1. The cell has 168 sites, on a lattice from r²SCAN in our DFT code, with one mean-value k-point, a cutoff of 410 eV, a finer grid for the density than usual and the PAW files Ga_d_GW, Hf_sv_GW, In_d, Li_GW, O and Zn. The start is the lowest state of this charge in an earlier search of many sites, shapes and spins, in r²SCAN and HSE06. Its relaxation is in the meta-GGA r²SCAN, as a closed shell. That state's bonds, charges and core levels are used to choose at most three atoms, within 5.5 Å of the defect. On that structure, r²SCAN, the screened hybrid HSE06 and the GGA PBEsol give each one's binding energy as the difference of two total energies (ΔSCF), without and with a whole core hole. Its electron leaves the cell, the valence electrons relax, and the atoms and the other core electrons are held. The hole has no spin, and there is no spin–orbit coupling. Such an energy holds a constant of the PAW file, so only its shift is given, from a reference in the same supercell. Our own code aligns each cell with the perfect one by its far atoms' core levels, and takes out the potential of a charged defect's images, as Kumagai and Oba's point charges (Phys. Rev. B 89, 195205) in the crystal's calculated static permittivity. Bader charges are from critic2, with the smooth valence density summed in the whole density's basins, so they can differ from all-electron ones. The warm-ups start from neutral atoms' density, which in a charged cell draws a harmless warning from VASP's mixer (BRMIX).", "definitions": "A positive shift is to a higher binding energy. It's that between two peaks of one sample, with one Fermi level, in the limit of few defects. A defect that moves the Fermi level also moves all the peaks together, which isn't counted. A charged defect's own potential is counted, with no screening by free carriers or by a nearby defect of the other sign. The initial-state part is from the Kohn–Sham core level in the ground state, and the screening part is the rest, which is negative where the electrons screen the hole better than at the reference. The final state is the one that an SCF with a closed shell reached, and there are no satellites, widths or intensities. Few atoms lie beside a dilute defect, so a shift doesn't show that its peak could be seen. A small v is a vacancy.", "lab_check": "This method missed its lab check, whose mark was a mean miss of 25%. On 36 shifts of a host's atom with one or two known bonds changed, r²SCAN's mean miss was 0.63 eV, or 56% of the measured shifts' mean size (59% in HSE06 and 52% in PBEsol). Of the 34 that were measured at 0.3 eV or more, it gave 33 the right sign and 1 almost no shift, but it gave the smaller shift of Si–H in silicon the wrong sign. All are lines of O, C, Si, Ge or As, so no metal's line was checked, and none was measured at a lone defect in a bulk crystal. They are of the same bond at a surface, at an interface or in a film, where its strain, screening and charge differ. Our shift was too large in 13 of the 14 where our defect was charged (mostly O–H), and too small in 15 of the 22 where it was neutral. On 6 shifts between two forms of a guest, mostly in heavily doped or implanted samples, r²SCAN's mean miss was 2.55 eV (89%), with every sign right. Most of that miss is from two shifts in SiO₂ between forms of opposite charge, which it made about 2.5 times too large.", "known_error": "In our tests in r²SCAN, a cell about twice as large moved 35 shifts at 16 charged defects by a mean 0.02 eV (1.5% of their mean size) and at most 0.08, and 12 shifts at 6 neutral ones by a mean 0.04 eV (6%) and at most 0.15, at a deep defect in silicon. A cutoff of 600 eV with harder PAW files for the light elements moved 20 shifts by a mean 0.01 eV (0.7%). Like atoms' core levels in the perfect cells differ by up to 0.04 eV, and mostly by under 0.01, so a shift of under 0.1 eV means little. Searching 61 defects again, with three times the random moves, found a lower state at 7 of their 183 stable charges (4%).", "notes": ["In our tests on a few gas molecules, this PAW file for Hf, with its frozen core, made Hf 4f shifts from the HfO₂ molecule's line about 0.3 eV (19%) larger than all-electron ΔSCF's in PySCF."], "lines": [{"line": "Li 1s", "atom": "Li1", "which": "the defect's own Li", "neighbours_in_r²SCAN": "5 O at 1.97 to 2.28 Å", "Bader_charge_in_r²SCAN_e": 0.86, "against": "the line of Li_Zn(-1) in the same crystal", "shift_eV": {"r²SCAN": 0.42, "HSE06": 0.42, "PBEsol": 0.4}, "agreement_between_methods": "The three methods agree on the sign. They span 0.02 eV, or 5% of their mean size.", "parts_in_r²SCAN_eV": {"initial_state": 0.41, "screening": 0.01}, "alignment_and_images_included_in_r²SCAN_eV": 0.26, "reference_sites_in_r²SCAN": [{"neighbours": "5 O at 1.95 to 2.45 Å", "Bader_charge_e": 0.86}]}, {"line": "Hf 4f", "atom": "Hf2", "which": "the defect's own Hf", "neighbours_in_r²SCAN": "7 O at 2.03 to 2.35 Å", "Bader_charge_in_r²SCAN_e": 2.65, "against": "the line of Hf_Ga(+1) in the same crystal", "shift_eV": {"r²SCAN": -0.07, "HSE06": -0.12, "PBEsol": -0.08}, "agreement_between_methods": "The three methods don't settle the sign, as at least one is within 0.1 eV of zero. They span 0.05 eV.", "parts_in_r²SCAN_eV": {"initial_state": -0.01, "screening": -0.06}, "alignment_and_images_included_in_r²SCAN_eV": -0.4, "reference_sites_in_r²SCAN": [{"neighbours": "5 O at 1.95 to 2.18 Å", "Bader_charge_e": 2.54}]}, {"line": "O 1s", "atom": "O4", "which": "the O whose bonds the defect changes most, or one of several such, which is on or near a site of its own, 2.0 Å from the nearest part of the defect", "neighbours_in_r²SCAN": "1 Li at 1.99 Å, 1 Hf at 2.03 Å and 2 In at 2.13 to 2.15 Å", "Bader_charge_in_r²SCAN_e": -1.3, "against": "the line of O on the same kind of site in the perfect crystal", "shift_eV": {"r²SCAN": -0.27, "HSE06": -0.27, "PBEsol": -0.26}, "shift_from_the_mean_line_of_all_its_sites_eV": {"r²SCAN": -0.5, "HSE06": -0.51, "PBEsol": -0.5}, "agreement_between_methods": "The three methods agree on the sign. They span 0.01 eV, or 4% of their mean size.", "parts_in_r²SCAN_eV": {"initial_state": -0.47, "screening": 0.2}, "alignment_and_images_included_in_r²SCAN_eV": -0.06, "reference_sites_in_r²SCAN": [{"share": 0.25, "neighbours": "2 Ga at 1.88 to 2.15 Å and 2 Zn at 1.97 to 1.98 Å", "Bader_charge_e": -1.3, "shift_from_the_mean_eV": 0.07}, {"share": 0.25, "neighbours": "2 Ga at 1.89 to 1.90 Å and 2 Zn at 1.99 to 2.34 Å", "Bader_charge_e": -1.3, "shift_from_the_mean_eV": 0.27}, {"is_this_atom's": true, "share": 0.25, "neighbours": "1 Zn at 1.98 Å and 3 In at 2.15 to 2.17 Å", "Bader_charge_e": -1.28, "shift_from_the_mean_eV": -0.24}, {"share": 0.25, "neighbours": "1 Ga at 1.94 Å and 3 In at 2.21 to 2.23 Å", "Bader_charge_e": -1.3, "shift_from_the_mean_eV": -0.1}]}], "structure_in_r²SCAN": {"shape": "One Li lies on a 5-fold site of Zn, with 5 O at 1.97 to 2.28 Å. One Hf lies 0.48 Å from a 6-fold site of In, with 7 O at 2.03 to 2.35 Å. Those two atoms are 3.17 Å apart. The site of In that holds Hf is of kind 1 of 2, which has 6 O at 2.17 to 2.23 Å in the perfect crystal.", "largest_force_eV_per_Å": 0.03, "triplet_above_the_closed_shell_at_this_structure_and_k_point_eV": 2.65, "nearest_and_most_shifted_atoms": {"columns": "atom, x, y and z (Å from the defect's middle), Bader charge (e), and initial-state shift (eV; Ga 2p, Hf 4f, Li 1s, O 1s and Zn 2p) from its own site in the perfect crystal, or for one of the defect's own atoms from its reference", "rows": ["Li1 -0.838 0.465 1.263 +0.86 +0.41", "Hf2 0.838 -0.464 -1.263 +2.65 -0.01", "O3 -0.749 2.393 1.657 -1.32 -0.55", "O4 -0.893 0.459 -0.727 -1.30 -0.47", "O5 -2.543 -0.549 1.533 -1.32 -0.61", "O6 0.928 -0.457 0.965 -1.33 -0.39", "O7 0.785 -2.479 -0.733 -1.30 -0.09", "O8 2.604 0.541 -0.650 -1.32 -0.10", "O9 0.865 1.277 -2.620 -1.31 -0.11", "O10 2.376 -1.357 -2.618 -1.31 -0.07", "O11 -0.682 0.448 3.533 -1.31 -0.07", "O12 -0.717 -1.396 -2.761 -1.33 -0.13", "Ga13 -0.763 2.350 3.710 +1.93 -0.15", "Zn14 -2.435 -0.485 3.775 +1.34 -0.15", "Zn15 0.811 -2.396 1.306 +1.33 -0.02", "Ga16 2.499 0.472 1.336 +1.93 -0.05", "Ga17 0.841 -0.480 3.985 +1.89 +0.19", "O18 2.373 0.386 3.389 -1.30 +0.45", "O19 0.897 -2.291 3.503 -1.30 +0.42", "O20 0.875 -0.488 5.837 -1.31 +0.24"]}, "references": {"Hf_Ga(+1)": "One Hf lies on a 5-fold site of Ga, with 5 O at 1.95 to 2.18 Å.", "Li_Zn(-1)": "One Li lies on a 5-fold site of Zn, with 5 O at 1.95 to 2.45 Å."}, "primitive_cell_Å": ["6.6346 0.0248 0.0275", "-1.6479 2.8543 0.0000", "1.6985 0.9806 8.6074"], "supercell_matrix": [[-2, -3, 1], [0, 3, -1], [-1, -3, -1]], "nearest_image_Å": 13.2}, "run_times": ["r²SCAN relaxation in VASP, with core levels and a triplet's single point, 3 runs (168 atoms): 1,771 to 1,859 s each on 16 vCPUs (AMD EPYC, Intel Xeon).", "r²SCAN relaxation of the perfect cell in VASP, with core levels (168 atoms): 1,183 s on 16 vCPUs (AMD EPYC).", "r²SCAN single point in VASP, and its Bader charges in critic2, 4 runs (168 atoms): 544 to 2,211 s each on 16 vCPUs (AMD EPYC).", "r²SCAN single points without a core hole and with each, in VASP, from a semilocal warm-up, 4 runs (168 atoms): 1,651 to 4,838 s each on 16 vCPUs (AMD EPYC).", "HSE06 single point without a core hole, in VASP, from a semilocal warm-up, 4 runs (168 atoms): 2,766 to 3,801 s each on 16 vCPUs (AMD EPYC).", "HSE06 single point with a core hole, in VASP, from a semilocal warm-up, 9 runs (168 atoms): 2,409 to 3,963 s each on 16 vCPUs (AMD EPYC, Intel Xeon).", "PBEsol single points without a core hole and with each, in VASP, from a semilocal warm-up, 4 runs (168 atoms): 633 to 3,202 s each on 16 vCPUs (AMD EPYC, Intel Xeon).", "PBEsol single point without a core hole, in VASP, from a semilocal warm-up (168 atoms): 293 s on 16 vCPUs (AMD EPYC)."]}